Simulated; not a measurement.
{"formula": "BaWO4", "space_group": "I4_1/a", "property": "the optical frequencies, with the atoms that move in each", "method": {"name": "lattice dynamics at Γ, starting from the crystal as relaxed in r²SCAN0", "program": "our DFT code", "run_in": "r²SCAN0", "as_run": ["Our DFT code calculated the vibrations at Γ by perturbation theory in r²SCAN0, for the relaxed crystal. The force constants come from a coarser k-mesh than usual, and are corrected by the change that r²SCAN shows between the two."], "in_general": "The harmonic frequencies at the zone centre of the primitive cell are calculated in the ground state's own method and magnetic order, for a metal or an insulator. They leave out the longitudinal shift, anharmonicity and the rest of the zone, so they can't show that a crystal is stable. Against 15 or more crystals' measurements, r²SCAN's and HSE06's highest frequency was typically 2 or 3% off, more if soft. Our DFT code gives the force constants, or VASP the forces on displaced atoms, from which our own scripts take them. The scripts impose the crystal's symmetry and the acoustic sum rule, and find the modes."}, "notes": ["Our DFT code calculated the vibrations at Γ by perturbation theory in r²SCAN0, for the relaxed crystal. The force constants come from a coarser k-mesh than usual, and are corrected by the change that r²SCAN shows between the two."], "values": {"lowest_optical_vibration_at_Γ_in_cm⁻¹": 64, "highest_vibration_at_Γ_without_the_longitudinal_shift_in_cm⁻¹": 978}, "structure": {"origin_choice": 2, "cell": {"a": 5.628, "c": 12.608}, "sites": [["Ba", "4a", 0, 0.25, 0.125], ["W", "4b", 0, 0.25, 0.625], ["O", "16f", 0.1247, 0.021, 0.7034]], "relaxed_in": "r²SCAN0", "starting_structure": "a calculated one from the Materials Project"}, "notes_on_the_results": {"notes": ["Optical vibrations at Γ in cm⁻¹, each with the element that has the largest share of its kinetic energy: 64 (73% W), 81 (×2, 44% W), 103 (×2, 59% Ba), 107 (×2, 47% O), 118 (64% Ba), 134 (88% Ba), 137 (×2, 61% O), 162 (100% O), 199 (×2, 90% O), 212 (100% O), 278 (90% O), 312 (×2, 88% O), 339 (99% O), 342 (100% O), 363 (96% O), 365 (×2, 93% O), 391 (98% O), 398 (100% O), 823 (×2, 88% O), 830 (89% O), 836 (×2, 87% O), 860 (87% O), 978 (100% O), 978 (100% O). In a polar crystal these are the transverse frequencies.", "Each element's frequency in cm⁻¹, if one of its atoms moved in every primitive cell, all in step, with the other atoms held, as a root mean square over sites and directions: Ba 105, W 318 and O 537. The root mean square of all the frequencies at Γ, with the three acoustic ones as zero, is 459 cm⁻¹."]}, "run_times": {"this_calculation": ["Our DFT code, r²SCAN0 DFPT Γ-point phonons with their ground state (12 atoms, 3×3×3 k-mesh): 5.1 min on 16 vCPUs (AMD EPYC).", "Our DFT code, r²SCAN DFPT Γ-point phonons with their ground state, 2 runs (12 atoms): 35 s (3×3×3 k-mesh) and 1.7 min (4×4×4 k-mesh) on 16 vCPUs.", "Together these used 2.0 vCPU-hours."]}}